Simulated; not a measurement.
{"formula": "BiSiTe3", "space_group": "P-31m", "property": "orbital make-up of the electronic states", "method": {"name": "r²SCAN+rVV10, with Löwdin's projections of the states", "program": "our DFT code", "known_error": "In our tests on 61 crystals, our DFT code and VASP agreed within 0.05 eV on a centre and 1 point on a share nine times in ten, but another choice of orbitals often changes a share by 10 to 60% of itself, and typically moves a centre by 0.1 eV, or by 0.3 for an early metal's d and 0.7 for a metal's p."}, "notes": ["Our DFT code projects the states on free atoms' orbitals, made orthogonal by Löwdin's method, and our own script averages over energy, so counts and shares are approximate.", "A shell's centre is the mean energy of the middle 80% of its filled states, over all its element's atoms, and its marks are the means around their 10% and 90% points. Its count includes its share of the bonds, so a formally empty shell has one too.", "Energies are from the valence-band top, and states are counted down to −17 eV. A shell may have gaps between its marks, so its centre is a mean and needn't be a level. Weight in a distant band can pull a mark far out, and the centre too.", "The shares of the highest filled and the lowest empty state are means over any states that are degenerate with them. Those within 0.3 eV can differ, since a flatter band nearby can outweigh that state.", "The rest of the states lies in shells that aren't named, such as most elements' outer s, or in no orbital, as between the atoms.", "These states are calculated without spin–orbit coupling, which would split Bi 6p and Te 5p, and could mix or swap the make-up of the band edges.", "The remaining notes are on the crystal's structure and ground state.", "The ground state's two gaps alone don't show whether spin–orbit coupling has inverted the bands.", "Without spin–orbit coupling, the gap in r²SCAN+rVV10 of a compound of Pb, Bi or Po can be far wider than the real one, as it is in PbTe and Bi₂Te₃.", "With spin–orbit coupling a gap in r²SCAN+rVV10 is usually too narrow, unless the bands are inverted, so it needn't be nearer the real one than the gap without."], "structure": {"cell": {"a": 7.294, "c": 7.307}, "sites": [["Bi", "2c", "1/3", "2/3", 0], ["Si", "2e", 0, 0, 0.1583], ["Te", "6k", 0.3265, 0, 0.2724]], "relaxed_in": "r²SCAN+rVV10", "starting_structure": "a calculated one, made by putting other elements into a structure from the Materials Project or the Crystallography Open Database and relaxing it with the learned potential PET-OMat"}, "values": {"filled_shells": {"Bi 6s": {"electrons_per_atom": 2.0, "centre_eV": -10.89, "lower_mark_eV": -13.0, "upper_mark_eV": -4.7}, "Bi 6p": {"electrons_per_atom": 2.6, "centre_eV": null, "lower_mark_eV": null, "upper_mark_eV": -2.0}, "Si 3p": {"electrons_per_atom": 2.6, "centre_eV": null, "lower_mark_eV": null, "upper_mark_eV": -2.3}, "Te 5s": {"electrons_per_atom": 1.8, "centre_eV": -11.02, "lower_mark_eV": -12.6, "upper_mark_eV": -6.3}, "Te 5p": {"electrons_per_atom": 4.3, "centre_eV": -2.53, "lower_mark_eV": -5.4, "upper_mark_eV": -0.8}}, "shares_within_0.3_eV_of_the_valence_band_top_percent": {"Te 5p": 83, "Bi 6s": 7, "Bi 6p": 2, "Si 3p": 2, "Te 5s": 1, "the rest": 6}, "shares_within_0.3_eV_of_the_conduction_band_bottom_percent": {"Bi 6p": 37, "Te 5p": 35, "Si 3p": 10, "Te 5s": 9, "the rest": 10}, "shares_of_the_highest_filled_state_percent": {"Te 5p": 82, "Bi 6s": 7, "Si 3p": 1, "the rest": 11}, "shares_of_the_lowest_empty_state_percent": {"Te 5p": 37, "Bi 6p": 33, "Te 5s": 9, "Si 3p": 8, "the rest": 13}}, "ground_state": {"method": "r²SCAN+rVV10", "program": "our DFT code", "energy_above_hull_meV_per_atom": 0, "magnetic_order": "none"}, "notes_on_the_results": {"notes": ["Part of Bi 6p lies far down, among the s bands, which pull its lower mark down to −8.9 eV, and can pull its centre too, which comes out at −3.64 eV, so neither is given as a value.", "Part of Si 3p lies far down, among the s bands, which pull its lower mark down to −11.4 eV, and can pull its centre too, which comes out at −4.98 eV, so neither is given as a value."]}, "run_times": {"this_property": ["Our DFT code, r²SCAN+rVV10 single point with density of states (10 atoms, 4×4×4 k-mesh, 648-point k-mesh for the density of states): 16 s on 16 vCPUs (Intel Xeon)."]}}